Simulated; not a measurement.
{"formula": "ICl", "space_group": "P2_1/c", "property": "relaxed structure and ground state", "method": {"name": "rVV10", "program": "VASP 6.6.1", "in_general": "The crystal is relaxed with density functional theory in VASP, a plane-wave PAW code, using rVV10, a nonlocal van der Waals functional, with spin. DFT starts from a learned potential's guess (PET-MAD or PET-OMat) where that lies near the starting structure, and from the starting structure too where the guess goes far. A few collinear magnetic orders are tried wherever a moment survives, and the relaxation keeps the starting symmetry unless such an order lowers it. All this is at 0 K, for perfectly ordered crystals, without zero-point energy, spin–orbit coupling or a Hubbard U. VASP gives the energies, forces and stresses, and our own optimiser moves the atoms and the cell, with the stress corrected for the finite cutoff."}, "values": {"volume_Å3_per_atom": 33.52, "density_g_per_cm3": 4.02, "formation_energy_eV_per_atom": -0.262, "band_gap_eV": 1.37, "least_direct_gap_eV": 1.45, "magnetic_order": "none"}, "structure": {"cell": {"a": 11.672, "b": 4.33, "c": 11.984, "beta": 117.68}, "sites": [["I", "4e", 0.1887, 0.1192, 0.1108], ["I", "4e", 0.2989, 0.6398, 0.8672], ["Cl", "4e", 0.0907, 0.1402, 0.3832], ["Cl", "4e", 0.4826, 0.6272, 0.3519]], "relaxed_in": "rVV10", "starting_structure": "a measured one from the Crystallography Open Database", "before_relaxation": {"space_group": "P2_1/c", "cell": {"a": 12.357, "b": 4.38, "c": 11.9, "beta": 117.45}, "sites": [["I", "4e", 0.179, 0.134, 0.091], ["I", "4e", 0.297, 0.632, 0.861], ["Cl", "4e", 0.084, 0.152, 0.378], ["Cl", "4e", 0.462, 0.642, 0.342]]}}, "measured": ["Measured at an unlisted temperature: a = 12.357 Å, b = 4.380 Å, c = 11.900 Å and β = 117.45° (Wyckoff, Crystal Structures, volume 1, 1963; COD 9008992). The relaxed volume is 6.2% smaller. In the measured cell, the relaxed fractional coordinates put every atom within 0.24 Å of its measured place. One I atom's nearest Cl in the measured crystal lies at 2.44 Å, and in the relaxed one those two lie 2.63 Å apart. Either the calculation or the measurement may be at fault, since published coordinates are often much less sure than the cell."], "notes_on_the_results": {"notes": ["Relaxed ICl: space group P2_1/c, 16 atoms in the primitive cell, 33.52 Å³ per atom, 4.02 g/cm³", "Neighbours: I1 has 1 Cl at 2.63 Å and 1 I at 2.95 Å (Cl–I–I 179°). I2 has 2 Cl at 2.45 and 2.80 Å and 1 I at 2.95 Å. Cl1 has 2 I at 2.63 and 2.80 Å (106° apart). Cl2 has 1 I at 2.45 Å.", "The strongest bonds, judged by their lengths, form chains, and the shortest contact between those is Cl–Cl at 3.43 Å.", "DFT ends in this structure both from the starting structure and from a learned potential's guess.", "Formation energy: −0.262 eV per atom, from solid I₂ (space group Cmce) and Cl₂ molecules.", "Magnetism: no moments survive from a start with parallel spins.", "Band gap (rVV10): 1.37 eV, indirect, from a point near k = (0.01, 0, −0.28) to a point near k = (0.52, 0.01, −0.43). At their nearest, the two edges' k-points lie 0.25 Å⁻¹ apart. The least direct gap is 1.45 eV, at a point near k = (0.35, 0, −0.58). Here k is in the reciprocal axes of the conventional cell."]}, "run_times": {"this_calculation": ["VASP, rVV10 single point, 2 runs (16 atoms, spin-polarised, light settings): 55 s (12 k-points) and 71 s (15 k-points) on 32 vCPUs (AMD EPYC).", "The learned potential PET-OMat, finite-difference Hessian to precondition DFT's relaxation, 5 runs (16 atoms): 10 to 12 s each on 4 vCPUs (AMD EPYC), summing to 56 s.", "VASP, rVV10 relaxation, 5 runs (16 atoms): from 2.0 min (15 k-points, 3 steps) to 7.4 min (12 k-points, 10 steps) on 32 vCPUs (AMD EPYC), summing to 18 min.", "VASP, rVV10 single point with band energies (16 atoms, 24 k-points, bands at 117 k-points): 3.5 min on 32 vCPUs (AMD EPYC).", "Together these used 13 vCPU-hours."]}}